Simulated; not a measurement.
{"formula": "Ba2In6Sn3", "space_group": "P-62m", "property": "electric field gradients and quadrupole couplings", "method": {"name": "r²SCAN", "program": "dft", "known_error": "In our tests on 74 crystals, 83 quadrupole couplings of various elements lay typically 10% from the measured ones, and within 25% four times in five, though small ones can be far off."}, "notes": ["The gradients are for atoms at rest. Vzz is the tensor's principal value of largest size. A coupling is the size of eQVzz/h, for the isotope's tabulated quadrupole moment Q (Stone, IAEA, INDC(NDS)-0833, 2021). A site's number counts its element's sites in the structure's order.", "Spin–orbit coupling is left out, which can move the gradients at and beside In and Sn. In our tests it moved some heavy elements' by next to nothing, and Bi's in Bi₂Se₃ by over half.", "The remaining notes are on the crystal's structure and ground state.", "r²SCAN puts grey tin, the reference for Sn, about 0.1 eV per atom too far below white tin, the metal (against the real difference in Mehl et al., arXiv:2010.07168). So a metal's formation energy can be about 0.1 eV too high for each Sn atom, as our fit to measured intermetallics also finds, with a wide scatter. That changes its energy above the hull only where elemental Sn is a competing phase."], "caution": "Some of these results are doubtful; see the notes after them.", "values": {"sites": {"Ba": {"Vzz_1e21_V_per_m2": -3.52, "asymmetry": 0.0, "isotope": "137Ba", "quadrupole_coupling_size_MHz": 20.1, "highest_NQR_line_MHz": 10.0}, "In1": {"Vzz_1e21_V_per_m2": 4.08, "asymmetry": 0.72, "Vzz_axis": "at right angles to c", "isotope": "115In", "quadrupole_coupling_size_MHz": 76.2, "highest_NQR_line_MHz": 12.2}, "In2": {"Vzz_1e21_V_per_m2": 1.51, "asymmetry": 0.42, "Vzz_axis": "along c", "isotope": "115In", "quadrupole_coupling_size_MHz": 28.2, "highest_NQR_line_MHz": 4.64}, "Sn": {"Vzz_1e21_V_per_m2": 11.2, "asymmetry": 0.89}}}, "structure": {"cell": {"a": 9.262, "c": 4.682}, "sites": [["Ba", "2c", "1/3", "2/3", 0], ["In", "3f", 0.1891, 0, 0], ["In", "3g", 0.7119, 0, 0.5], ["Sn", "3g", 0.3899, 0, 0.5]], "relaxed_in": "r²SCAN", "starting_structure": "a calculated one from the Alexandria database"}, "ground_state": {"method": "r²SCAN", "program": "dft", "energy_above_hull_meV_per_atom": 114, "magnetic_order": "none"}, "notes_on_the_results": {"notes": ["At In2, a coarser mesh of k-points changes the gradient by 14%.", "By Löwdin's projections, In1's p orbital along the axis of Vzz holds 0.63 electrons, and the two across it 0.65 each on average; In2's p orbital along the axis of Vzz holds 0.58 electrons, and the two across it 0.58 each on average. These counts move charge from anions to cations, so they compare only between sites with like neighbours, and to about 0.03 electron. In our tests an imbalance of under 0.2 electron followed the gradient poorly.", "At Ba and Sn, a coarser mesh of k-points may change the gradient by up to a quarter, or by 0.04 × 10²¹ V/m² where it is small.", "Where the asymmetry is near 1, Vzz's sign and axis say little."]}, "run_times": {"this_property": ["r²SCAN single point with electric field gradients (11 atoms, 686 k-points): 19 s on 16 vCPUs (Intel Xeon).", "r²SCAN single point with electric field gradients (11 atoms, 297 k-points): 58 s on 4 vCPUs (Intel Xeon).", "r²SCAN single point (11 atoms, 396 k-points): 78 s on 4 vCPUs (Intel Xeon).", "Together these used 14 vCPU-minutes."]}}